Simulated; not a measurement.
{"formula": "ScPd2Sn", "space_group": "Fm-3m", "property": "surface energy and work function", "of": {"face": "(1 1 1)", "termination": "half a plane of Sn, with Pd at 0.94 Å beneath it as cut"}, "method": {"name": "r²SCAN on a slab", "program": "dft", "known_error": "In our r²SCAN tests, work functions were 0.2 eV too low on average and up to 0.7 (37 faces of 16 crystals), and five elements' mean surface energies within 21% of measurement; compounds' are untested."}, "notes": ["The surface stress is rough: in our test on one face of a metal, it went from 0.8 to 1.9 N/m with the mesh and the thickness.", "The cut leaves half of one plane on each side, and a face that ends in a whole plane can have very different values.", "The cut breaks 21.6 Pd–Sn (2.83 Å), 16.2 Pd–Pd (3.27 Å), 16.2 Sc–Sn (3.27 Å) and 10.8 Sc–Pd (2.83 Å) bonds per nm², for the two new faces together.", "The slab is bare and stoichiometric. A learned potential (PET-OMat) chose its cut and starting positions, from which r²SCAN relaxed it. A reconstruction may have been missed, and no other thickness was tried.", "The values leave out spin–orbit coupling."], "structure": {"cell": {"a": 6.539}, "sites": [["Sc", "4a", 0, 0, 0], ["Pd", "8c", 0.25, 0.25, 0.25], ["Sn", "4b", 0.5, 0.5, 0.5]], "relaxed_in": "r²SCAN", "starting_structure": "a measured one from the Crystallography Open Database", "slab": {"atoms": 32, "thickness_A": 15.1, "surface_cell": {"a": 4.62, "b": 8.01, "gamma": 90.0}}}, "values": {"surface_energy_J_per_m2": 1.41, "work_function_eV": 4.65, "tensile_surface_stress_averaged_over_directions_N_per_m": 1.5, "outer_atoms_move_out_from_slab_middle_A": {"Sn": -0.16}}, "ground_state": {"method": "r²SCAN", "program": "dft", "energy_above_hull_meV_per_atom": 0, "magnetic_order": "none"}, "notes_on_the_results": {"notes": ["Another cut of this face gives 1.42 J/m², as the mean of its two sides."]}, "run_times": {"this_property": ["The learned potential PET-OMat, first guess at the structure, which DFT may not use (4 atoms): 8 s on 4 vCPUs (Intel Xeon).", "The learned potential PET-OMat, screening and relaxations of candidate slabs, 3 runs (at most 112 atoms): from 25 s (1 face) to 56 s (8 faces) on 16 vCPUs, summing to 1.9 min.", "r²SCAN relaxation in a fixed cell (28 atoms, 48 k-points, cell with vacuum, 5 steps): 5.1 min on 4 vCPUs (Intel Xeon Platinum 8375C).", "r²SCAN single point, 3 runs: from 48 s (4 atoms, 3,132 k-points) to 3.5 min (28 atoms, 108 k-points, cell with vacuum) on 4 vCPUs, summing to 5.9 min.", "r²SCAN relaxation in a fixed cell, 4 runs (cell with vacuum): from 10 s (16 atoms, 64 k-points, 5 steps) to 88 s (32 atoms, 40 k-points, 4 steps) on 16 vCPUs, summing to 2.7 min.", "r²SCAN single point, 3 runs: from 52 s (4 atoms, 2,592 k-points) to 70 s (16 atoms, 144 k-points, cell with vacuum) on 4 vCPUs (Intel Xeon), summing to 3.0 min.", "r²SCAN single point, 4 runs: from 15 s (20 atoms, 144 k-points, cell with vacuum) to 44 s (40 atoms, 72 k-points, cell with vacuum) on 16 vCPUs (AMD EPYC), summing to 1.9 min.", "Together these used 2.7 vCPU-hours.", "These runs were for 5 cuts of its faces together."]}}